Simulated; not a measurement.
{"material": "P6₃/mmc Ta₃AlC₂(0001) on Im-3m Cr(111)", "family": "joints between two conductors", "design": {"substrate": "Cr", "film": "Ta3AlC2", "fit": 1}, "method": "One abrupt interface between two stoichiometric slabs in vacuum, at 0 K, with the film strained to the substrate. Indices are on the axes of each space group's standard setting. Each crystal was relaxed beforehand in r²SCAN+rVV10 in VASP. The learned potential PET-MAD ranked its faces and endings, and with D3 chose the arrangement, and but for magnetic metals and some other magnets set the film's thinning and inner displacements and each slab's far face, which DFT holds as they are. r²SCAN+rVV10 in our DFT code (PAW, 480 eV, dipole correction) relaxed up to 6 Å on each side of the interface, and the same atoms of each slab alone, for up to three pairs of endings. The values are those of the pair with the highest work of separation less the cost of its two cuts, which is the potential's less what the bare slabs gain in DFT.", "check_against_measurements": {"summary": "The works were compared with published values for 30 pairs. The 6 pairs of solid elements, whose values rest on estimated surface energies, were 0.27 J/m² off (root mean square), but the 24 of a metal on a carbide, nitride or boride, mostly measured as liquid drops and then raised by 28% (the median by which the solid metals' calculated surface energies exceed their liquids' measured surface tensions), were 1.3 J/m² too high on average, and their differences hardly beat predicting none (1.15 against 1.26 J/m²). The work functions of 41 faces, nearly all of elements, were 0.31 eV off, and 0.11 eV too low on average. Works between other compounds, and the distance, are unchecked. About a fifth of the library was added after this comparison: most of its magnets, ordered alloys and semimetals, every crystal of over 24 atoms, and those with Pr, Nd or a noble gas.", "properties": {"work of separation": {"bar": "missed, with an error in a change of 1.18 J/m², against a bar of 0.45 and 1.44 for predicting no change", "least_change_taken_as_resolved": "1.45 J/m²"}, "contact potential": {"bar": "missed, with an error in a change of 0.41 eV, against a bar of 0.30 and 0.82 for predicting no change", "least_change_taken_as_resolved": "0.45 eV"}}}, "warnings": ["r²SCAN makes chromium's moments several times too large, and its real order is a spin-density wave, so these values needn't be real chromium's.", "Chromium's calculated lattice constant is 2.3% over the measured one, so the strains aren't real chromium's.", "Nothing tests how far the two crystals would react in time, or whether this interface could be grown. Other faces, endings or oxygen contents can give very different values."], "caution": "Some of these results are doubtful; see the notes after them.", "substrate": {"formula": "Cr", "space_group": "Im-3m", "lattice_lengths_A": [2.951, 2.951, 2.951], "face": "(111)", "cells_in_the_ending": 1, "outer_planes_before_relaxing": "Cr, Cr at 0.9 Å, Cr at 1.7 Å, Cr at 2.6 Å", "space_group_note": "The group is that without the spins. The cell was relaxed in a magnetic order of lower symmetry.", "bare_work_function_eV": 3.77}, "film": {"formula": "Ta3AlC2", "space_group": "P6_3/mmc", "lattice_lengths_A": [3.081, 3.081, 19.154], "face": "(0001)", "cells_in_the_ending": 1, "outer_planes_before_relaxing": "Al, Ta at 2.2 Å", "on_the_relaxed_bare_face": "each element's outermost atom lies at a depth of 0.0 Å for Al, 2.2 Å for Ta and 3.4 Å for C", "note": "The lattice lengths are the unstrained crystal's, and the bare levels the strained film's.", "bare_work_function_eV": 4.24}, "fit": "7 cells of Ta₃AlC₂(0001) on 4 of Cr(111), with [41-50] along [10-1], in 60.3 Å² and 140 atoms; the film is strained by +2.4% and +2.4% in the plane and −2.1% along its normal", "values": {"work_of_separation_J_per_m2": 4.25, "shortest_distance_across_A": 2.45, "contact_potential_eV": 0.47}, "standard_errors": {}, "definitions": {"work_of_separation_J_per_m2": "The energy to part the interface into two relaxed slabs, with the film still strained.", "shortest_distance_across_A": "The shortest distance between an atom of the substrate and one of the film.", "contact_potential_eV": "The film's work function less the substrate's, on the bare faces that join."}, "search": ["the learned potential PET-MAD, with D3's dispersion, relaxed 32 placings of 2 pairs of endings, and has a work of separation of 4.51 J/m² for this one", "Cr ends, before relaxing and in one cell of its face, in Cr, Cr at 0.9 Å, Cr at 1.7 Å, Cr at 2.6 Å", "Ta₃AlC₂ ends, before relaxing and in one cell of its face, in Al, Ta at 2.2 Å", "the potential has no spin, and was given V in place of Cr", "in the search, magnetic Cr kept its bulk's structure throughout"], "other_endings": ["in the same DFT with Ta₃AlC₂ ending in Ta, C at 1.3 Å, Ta at 2.6 Å, which ranks 0.18 J/m² behind: contact potential +1.28 eV and work of separation 4.04 J/m², with a bare work function of 5.05 eV for Ta₃AlC₂ and Ta–Cr nearest across (its joined cell's furthest atom, of Cr, moved 0.30 Å; less sure, for an unsettled relaxation)"], "bonding": "shortest distance across 2.45 Å (Al–Cr, the film's atom first); contacts within 1.17 times their covalent radii and 0.7 Å of both atoms' shortest: Al–Cr 48.1 per nm² at 2.45–3.04 Å", "magnetism": ["bulk Cr is antiferromagnetic, with 2.7 µB on Cr, which came lowest from 3 collinear starts in VASP's r²SCAN before it was relaxed, by 293 meV for each magnetic atom; longer and non-collinear orders weren't tried, and the real crystal's may differ", "in our DFT code's spheres, which differ from VASP's, its magnetic atoms nearest the interface have 2.3 to 2.9 µB on Cr, against 3.0 to 3.2 µB on Cr at the bare face; inside the slab they have 2.5 µB on Cr", "Cr's cells are counted as magnetic ones, and its slab's moments needn't cancel", "with spins started as in the bulk, the joined cell has 0.2 µB, and its parts −2.6"], "moments_of_the_structures_atoms_bohr_magnetons": [-3.32, 2.99, -2.6, 2.59, -2.49, 2.49, -2.48, 2.45, -2.47, 2.43, -2.48, 2.44, -2.48, 2.82, -3.32, 2.99, -2.6, 2.58, -2.49, 2.49, -2.46, 2.48, -2.47, 2.36, -2.47, 2.44, -2.33, 2.87, -3.32, 2.99, -2.6, 2.59, -2.49, 2.5, -2.48, 2.48, -2.51, 2.43, -2.47, 2.69, -2.48, 2.87, -3.32, 2.99, -2.6, 2.59, -2.49, 2.49, -2.48, 2.48, -2.47, 2.43, -2.47, 2.44, -2.48, 2.88, 0.01, -0.0, -0.0, -0.0, -0.0, -0.0, 0.0, 0.0, -0.0, 0.0, -0.04, 0.01, 0.01, -0.0, -0.0, -0.0, -0.0, 0.0, 0.0, 0.0, 0.0, 0.0, -0.03, 0.02, 0.01, -0.0, -0.0, -0.0, -0.0, 0.0, 0.0, 0.0, -0.0, 0.0, -0.03, -0.02, 0.01, -0.0, -0.0, -0.0, 0.0, -0.0, 0.0, 0.0, 0.0, 0.0, -0.03, 0.02, 0.01, -0.0, -0.0, -0.0, 0.0, -0.0, 0.0, 0.0, -0.0, 0.0, 0.06, 0.01, 0.01, -0.0, -0.0, -0.0, 0.0, 0.0, -0.0, 0.0, 0.0, -0.01, -0.03, 0.02, 0.01, -0.0, -0.0, -0.0, 0.0, -0.0, 0.0, 0.0, -0.0, 0.0, -0.03, 0.01], "structure": {"cell_A": [[8.346, 0.0, 0.0], [-4.173, 7.228, 0.0], [0.0, 0.0, 43.2]], "symbols": "Cr Cr Cr Cr Cr Cr Cr Cr Cr Cr Cr Cr Cr Cr Cr Cr Cr Cr Cr Cr Cr Cr Cr Cr Cr Cr Cr Cr Cr Cr Cr Cr Cr Cr Cr Cr Cr Cr Cr Cr Cr Cr Cr Cr Cr Cr Cr Cr Cr Cr Cr Cr Cr Cr Cr Cr Ta C Ta C Ta Al Ta C Ta C Ta Al Ta C Ta C Ta Al Ta C Ta C Ta Al Ta C Ta C Ta Al Ta C Ta C Ta Al Ta C Ta C Ta Al Ta C Ta C Ta Al Ta C Ta C Ta Al Ta C Ta C Ta Al Ta C Ta C Ta Al Ta C Ta C Ta Al Ta C Ta C Ta Al Ta C Ta C Ta Al", "substrate_atoms": 56, "positions_from_the_learned_potential_A": [[2.09, 1.2, 7.13], [-0.0, 0.0, 7.98], [-0.0, 2.41, 8.83], [2.09, 1.2, 9.68], [-0.0, 0.0, 10.53], [0.0, 2.41, 11.38], [2.09, 1.2, 12.24], [-0.0, 0.0, 13.09], [0.0, 2.41, 13.94], [2.09, 1.2, 14.79], [-0.0, 0.0, 15.64], [0.0, 2.41, 16.5], [2.09, 1.2, 17.35], [0.0, 0.0, 18.2], [0.0, 4.82, 7.13], [-2.09, 3.61, 7.98], [-2.09, 6.02, 8.83], [-0.0, 4.82, 9.68], [-2.09, 3.61, 10.53], [-2.09, 6.02, 11.38], [-0.0, 4.82, 12.24], [-2.09, 3.61, 13.09], [-2.09, 6.02, 13.94], [0.0, 4.82, 14.79], [-2.09, 3.61, 15.64], [-2.09, 6.02, 16.5], [0.0, 4.82, 17.35], [-2.09, 3.61, 18.2], [6.26, 1.2, 7.13], [4.17, 0.0, 7.98], [4.17, 2.41, 8.83], [6.26, 1.2, 9.68], [4.17, 0.0, 10.53], [4.17, 2.41, 11.38], [6.26, 1.2, 12.24], [4.17, 0.0, 13.09], [4.17, 2.41, 13.94], [6.26, 1.2, 14.79], [4.17, 0.0, 15.64], [4.17, 2.41, 16.5], [6.26, 1.2, 17.35], [4.17, 0.0, 18.2], [4.17, 4.82, 7.13], [2.09, 3.61, 7.98], [2.09, 6.02, 8.83], [4.17, 4.82, 9.68], [2.09, 3.61, 10.53], [2.09, 6.02, 11.38], [4.17, 4.82, 12.24], [2.09, 3.61, 13.09], [2.09, 6.02, 13.94], [4.17, 4.82, 14.79], [2.09, 3.61, 15.64], [2.09, 6.02, 16.5], [4.17, 4.82, 17.35], [2.09, 3.61, 18.2], [-0.6, 6.55, 36.07], [1.19, 6.21, 34.88], [4.77, 0.7, 33.59], [-0.6, 6.55, 32.29], [1.19, 6.2, 31.1], [4.77, 0.7, 28.91], [1.19, 6.2, 26.72], [-0.6, 6.54, 25.51], [4.77, 0.66, 24.24], [1.18, 6.18, 22.89], [-0.62, 6.62, 21.67], [5.57, 1.66, 19.73], [4.76, 5.52, 36.07], [-1.79, 5.17, 34.88], [-2.39, 6.9, 33.59], [4.77, 5.51, 32.29], [-1.79, 5.17, 31.1], [-2.38, 6.89, 28.91], [-1.79, 5.17, 26.72], [4.77, 5.51, 25.51], [-2.37, 6.88, 24.23], [-1.76, 5.17, 22.89], [4.78, 5.56, 21.77], [-2.15, 6.13, 19.29], [-1.2, 3.45, 36.07], [0.59, 3.11, 34.88], [-0.0, 4.83, 33.59], [-1.19, 3.45, 32.29], [0.59, 3.1, 31.1], [0.0, 4.83, 28.91], [0.59, 3.1, 26.72], [-1.19, 3.45, 25.51], [0.0, 4.82, 24.18], [0.58, 3.12, 22.89], [-1.25, 3.4, 21.67], [0.0, 4.82, 19.76], [1.78, 4.48, 36.07], [3.57, 4.14, 34.88], [2.98, 5.86, 33.59], [1.79, 4.48, 32.29], [3.58, 4.14, 31.1], [2.98, 5.86, 28.91], [3.58, 4.14, 26.72], [1.79, 4.48, 25.51], [2.97, 5.85, 24.23], [3.58, 4.17, 22.99], [1.86, 4.46, 21.67], [2.21, 6.03, 19.29], [4.17, 2.42, 36.07], [5.96, 2.07, 34.88], [5.36, 3.8, 33.59], [4.17, 2.42, 32.29], [5.96, 2.07, 31.1], [5.37, 3.79, 28.91], [5.96, 2.07, 26.72], [4.17, 2.41, 25.51], [5.39, 3.8, 24.24], [5.98, 2.05, 22.99], [4.17, 2.42, 21.88], [4.12, 4.01, 19.73], [6.55, 0.35, 36.07], [-0.0, 0.01, 34.88], [-0.6, 1.73, 33.59], [6.56, 0.35, 32.29], [-0.0, 0.01, 31.1], [-0.6, 1.73, 28.91], [-0.0, 0.01, 26.72], [6.56, 0.35, 25.51], [-0.59, 1.74, 24.23], [-0.0, 0.0, 22.97], [6.59, 0.32, 21.77], [-0.07, 2.29, 19.29], [1.19, 1.38, 36.07], [2.98, 1.04, 34.88], [2.38, 2.76, 33.59], [1.19, 1.38, 32.29], [2.98, 1.04, 31.1], [2.38, 2.76, 28.91], [2.98, 1.04, 26.72], [1.19, 1.38, 25.51], [2.36, 2.78, 24.24], [2.95, 1.03, 22.99], [1.14, 1.38, 21.78], [2.81, 1.56, 19.73]], "relaxed_positions_A": [[2.09, 1.2, 7.13], [0.0, 0.0, 7.98], [0.0, 2.41, 8.83], [2.09, 1.2, 9.68], [0.0, 0.0, 10.53], [0.0, 2.41, 11.38], [2.09, 1.2, 12.24], [0.0, -0.0, 13.08], [0.0, 2.41, 13.94], [2.09, 1.2, 14.79], [0.0, -0.0, 15.62], [0.01, 2.4, 16.49], [2.03, 1.18, 17.32], [0.0, -0.01, 18.16], [0.0, 4.82, 7.13], [-2.09, 3.61, 7.98], [-2.09, 6.02, 8.83], [0.0, 4.82, 9.68], [-2.09, 3.61, 10.53], [-2.09, 6.02, 11.38], [0.0, 4.82, 12.24], [-2.09, 3.61, 13.08], [-2.09, 6.02, 13.94], [0.0, 4.82, 14.77], [-2.09, 3.61, 15.64], [-2.09, 6.02, 16.49], [0.0, 4.82, 17.23], [-2.02, 3.63, 18.15], [6.26, 1.2, 7.13], [4.17, 0.0, 7.98], [4.17, 2.41, 8.83], [6.26, 1.2, 9.68], [4.17, 0.0, 10.53], [4.17, 2.41, 11.38], [6.26, 1.2, 12.24], [4.17, 0.0, 13.09], [4.17, 2.41, 13.96], [6.26, 1.21, 14.79], [4.17, 0.0, 15.64], [4.18, 2.41, 16.59], [6.31, 1.16, 17.32], [4.16, -0.07, 18.15], [4.17, 4.82, 7.13], [2.09, 3.61, 7.98], [2.09, 6.02, 8.83], [4.17, 4.82, 9.68], [2.09, 3.61, 10.53], [2.09, 6.02, 11.38], [4.17, 4.82, 12.24], [2.09, 3.61, 13.08], [2.09, 6.02, 13.94], [4.17, 4.81, 14.79], [2.09, 3.61, 15.64], [2.09, 6.03, 16.49], [4.19, 4.87, 17.32], [2.04, 3.66, 18.15], [-0.6, 6.55, 36.14], [1.19, 6.21, 34.94], [4.77, 0.7, 33.65], [-0.59, 6.55, 32.36], [1.19, 6.2, 31.16], [4.77, 0.7, 28.97], [1.2, 6.2, 26.79], [-0.59, 6.55, 25.58], [4.77, 0.68, 24.29], [1.2, 6.19, 22.94], [-0.6, 6.6, 21.67], [5.55, 1.61, 19.67], [4.77, 5.52, 36.14], [-1.79, 5.18, 34.94], [-2.38, 6.9, 33.65], [4.77, 5.52, 32.36], [-1.79, 5.17, 31.16], [-2.38, 6.89, 28.97], [-1.79, 5.17, 26.79], [4.77, 5.51, 25.58], [-2.37, 6.89, 24.27], [-1.77, 5.18, 22.94], [4.77, 5.55, 21.8], [-2.2, 6.11, 19.3], [-1.19, 3.45, 36.14], [0.6, 3.11, 34.94], [0.0, 4.83, 33.65], [-1.19, 3.45, 32.36], [0.6, 3.11, 31.16], [0.0, 4.83, 28.97], [0.6, 3.11, 26.79], [-1.19, 3.45, 25.58], [0.0, 4.83, 24.23], [0.58, 3.12, 22.94], [-1.23, 3.42, 21.67], [0.01, 4.82, 19.68], [1.79, 4.49, 36.14], [3.58, 4.14, 34.94], [2.98, 5.86, 33.65], [1.79, 4.48, 32.36], [3.58, 4.14, 31.16], [2.99, 5.86, 28.97], [3.58, 4.14, 26.79], [1.79, 4.48, 25.58], [2.98, 5.86, 24.27], [3.58, 4.16, 23.02], [1.84, 4.47, 21.68], [2.23, 6.08, 19.3], [4.17, 2.42, 36.14], [5.96, 2.08, 34.94], [5.37, 3.8, 33.65], [4.18, 2.42, 32.36], [5.96, 2.07, 31.16], [5.37, 3.8, 28.97], [5.96, 2.07, 26.79], [4.18, 2.42, 25.58], [5.38, 3.79, 24.29], [5.98, 2.06, 23.02], [4.17, 2.42, 21.87], [4.17, 4.01, 19.67], [6.56, 0.35, 36.14], [0.0, 0.01, 34.94], [-0.59, 1.73, 33.65], [6.56, 0.35, 32.36], [0.0, 0.01, 31.16], [-0.59, 1.73, 28.97], [0.0, 0.01, 26.79], [6.56, 0.35, 25.58], [-0.6, 1.73, 24.27], [0.01, 0.01, 23.0], [6.6, 0.34, 21.8], [-0.03, 2.25, 19.31], [1.19, 1.39, 36.14], [2.98, 1.04, 34.94], [2.39, 2.77, 33.65], [1.2, 1.39, 32.36], [2.98, 1.04, 31.16], [2.39, 2.76, 28.97], [2.98, 1.04, 26.79], [1.2, 1.38, 25.58], [2.38, 2.77, 24.29], [2.97, 1.03, 23.01], [1.16, 1.37, 21.8], [2.79, 1.61, 19.67]], "largest_force_eV_per_A": 0.041}, "notes_on_the_results": {"warnings": ["The joined cell has rearranged, moving an atom of Al in Ta₃AlC₂ by 1.2 Å, and another search could end elsewhere."]}, "run_times": ["structure search with the learned potential PET-MAD and D3 (140 atoms): 150 s on 16 vCPUs (AMD EPYC).", "r²SCAN+rVV10 relaxation of a slab in our DFT code, 2 runs (140 atoms): 5,965 to 7,103 s each on 16 vCPUs (AMD EPYC).", "r²SCAN+rVV10 relaxation of a slab in our DFT code, 5 runs (56 to 140 atoms): 84 to 4,629 s each on 16 vCPUs (AMD EPYC, Intel Xeon).", "r²SCAN+rVV10 single point of a slab in our DFT code, 2 runs (140 atoms): 910 to 3,655 s each on 60 vCPUs (Intel Xeon).", "r²SCAN+rVV10 single point of a slab in our DFT code, 3 runs (56 to 84 atoms): 51 to 151 s each on 16 vCPUs (AMD EPYC, Intel Xeon)."]}